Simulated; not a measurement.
{"what": "One Ar atom of 75 eV hits a rearranged form of amorphous SiO₂ with F, along the normal, as an ion from a plasma would", "aimed_at": "a point 0.1 Å from the highest atom, which is F", "series": "Other records change one of the energy, the projectile, the angle, the aim and the surface.", "method": "Born–Oppenheimer dynamics on r²SCAN forces from plane-wave PAW DFT in VASP, at a cutoff of 400 eV, with the PAW files O_GW_new, Si_GW, H_GW, F_GW_new and Ar_GW, the Γ point, Gaussian smearing of 0.08 eV and no dipole correction. Our script moved the atoms by velocity Verlet, with a varying time step. The slab was relaxed in r²SCAN, to forces of 0.12 eV/Å, and starts at rest, with no thermal or zero-point motion. The Ar arrives as a neutral atom with 75 eV far from the surface, and stands for an ion that has been neutralised on its way in. The atoms at the slab's back are on weak springs, with friction and a mass of at least 16 daltons, so that they take up the shock as a deep solid would. Atoms over 6.8 Å to the side of the first contact have a weaker friction, which takes up what would have spread sideways, unless the projectile has touched them or they're off their sites. Spin-polarised states are tried as atoms come loose. They're also tried every 70 steps while a bond is broken. From 56 fs on, up to 32 more trials come every four steps while a recoil of B, C, N, O, S, Se, Mo or W that has been torn from its bonds has no moment, or has come back with a high spin (when a lower one is tried), and up to 20 of them every ten steps while a bond is broken and there's no spin. A torn recoil counts as loose. If a trial's state is lower, and the atom or group that gains the moment is loose, that gets the difference back as motion, having been pulled back by too high a state. Otherwise the difference is lost. Whatever comes clear of the slab is taken out of the cell, and its energy is corrected for the rest of its way by calculating it and the slab apart. The run ends 60 fs after the last atom had 1 eV or was on its way out, or at a limit of time or steps. It goes on for up to 510 fs after the hardest collision while a halogen, or a projectile heavier than He, is driven in and most of the energy is potential, since it may then rebound. If a bond has changed, an atom other than H is over 2 Å from its place, or the slab has gained or lost an atom, it's then relaxed with its back held, which is a sudden quench. But this flight was stopped early, at 127 fs, and wasn't relaxed, so its greatest and closest values are those up to then.", "surface": "The slab was cut from a glass that the learned potential PET-MAD-S 1.6 quenched from the melt, and that r²SCAN+rVV10 relaxed to zero stress. Its lower part is held, and the cut bonds there are capped with H or OH. That potential chose which silanols to condense, and annealed the top, and r²SCAN+rVV10 then chose among several forms. F took the place of every silanol's OH, and one Si bears two. This is one patch of 1.5 nm² of one glass, whose sites differ from each other and from other patches'. It has strained small rings, and hollows about 5 Å deep. Its highest filled level lies at its back. All that, and any count in its name, describes the surface as it was first made. A further search with nothing added, on learned potentials and then in DFT, found a rearranged form, which is the start here. Its energy against the first, in eV a cell, is -1.61 in r²SCAN+rVV10, -1.81 in RPBE and -1.60 in rev-vdW-DF2. Back bonds broken: 3 Si–O. New ones: 3 Si–O. A real surface needn't have this form. For this impact it was repeated sideways, to 2 times the area. The cell is Si₅₈O₁₀₈F₁₂H₁₂, over 290 Å², and 10.7 Å thick. Here only 38 atoms count as its back, and the rest are free.", "known_errors": "This is one trajectory, and no yield or mean. The first collision changes smoothly with the aim and the energy, but what leaves and what damage stays can change wholly with a shift of a few tenths of an Å, as a real surface's vibrations would bring. The surface is undamaged, where one under a plasma is soon disordered. The electrons stay in their ground state, so an ion's neutralisation energy and any heating of the electrons are left out. Along the part of its path that lies no more than 1 Å outside the slab, Lindhard and Scharff's formula puts the projectile's loss to them at 0.8 eV (1% of its energy), which is only a rough guide for so slow an atom, and ignores the slab's gap, which should lessen it. The usual cells' sizes and frictions were tested with the learned potential NEP89 and a ZBL repulsion, on 780 impacts of Ar at 25 to 75 eV on 13 surfaces, against cells of about 800 to 1,500 atoms, which for the amorphous ones were wider but no deeper. The projectile's fate was the same in 97%, and the energy that it kept differed by a mean 0.4% of the impact's. Where either cell lost an atom off its top, both lost as many in about 70%. The counts of broken bonds differed by 28% of their mean. This sort of impact hasn't been checked against measurements.", "doubts": ["Some of these results are doubtful; see the notes after them."], "depths": "Depths count down from the host's top, which is the highest atom of its own elements in the slab at rest, outside any loose molecule, and are negative above that. Bonds are judged by distance.", "first_atoms_near_the_line_of_flight_in_r²SCAN": [{"atom": "F", "depth_Å": -0.84, "off_the_line_by_Å": 0.1, "bonded_to": "1 Si", "its_shortest_bond_Å": 1.57, "Bader_charge_e": -0.82}, {"atom": "Si", "depth_Å": 0.43, "off_the_line_by_Å": 1.02, "bonded_to": "3 O and 1 F", "its_shortest_bond_Å": 1.57, "Bader_charge_e": 3.24}, {"atom": "O", "depth_Å": 1.64, "off_the_line_by_Å": 0.85, "bonded_to": "2 Si", "its_shortest_bond_Å": 1.62, "Bader_charge_e": -1.62}, {"atom": "Si", "depth_Å": 3.13, "off_the_line_by_Å": 1.48, "bonded_to": "4 O", "its_shortest_bond_Å": 1.62, "Bader_charge_e": 3.24}], "outcome_in_r²SCAN": "The Ar hasn't left by the end, when it's 2.9 Å beneath the host's top, with 3.0 eV of kinetic energy. It's going down, with 2.1 eV along the normal. Nothing leaves within 127 fs. Loose when it was stopped, with its fate open: F (1.8 Å beyond the slab's back, going down with 5.1 eV along the normal). The computing time ran out before the impact was over, so the slab wasn't relaxed.", "the_trajectory_in_r²SCAN": {"fs": 127, "steps": 164, "the_projectile's_greatest_depth_Å": 2.85, "its_closest_approaches_Å": {"F": 1.18, "O": 2.35, "Si": 2.25}, "falls_to_a_lower_electronic_state": ["0.07 eV at 31 fs, of which 0.07 went back into motion"], "greatest_kinetic_energy_of_one_of_the_slab's_atoms_eV": {"O": {"in_the_trajectory": 5.5, "from_a_head-on_collision_of_two_free_atoms": 61.26}, "Si": {"in_the_trajectory": 9.74, "from_a_head-on_collision_of_two_free_atoms": 72.72}, "F": {"in_the_trajectory": 44.12, "from_a_head-on_collision_of_two_free_atoms": 65.53}}, "where_the_energy_is_at_the_end_eV": {"the_motion_of_all_that_left": 0.0, "the_motion_of_all_that_stayed": 34.41, "potential_energy": 27.37, "taken_up_by_friction": 13.44, "lost_in_changes_of_electronic_state": 0.0, "lost_by_the_total's_error": -0.22}, "some_steps": {"columns": ["fs", "the projectile's depth, Å", "its kinetic energy, eV", "its nearest atom, Å", "the slab's kinetic energy, eV", "the potential energy, eV"], "rows": [[0.7, -4.06, 75.0, "F 3.22", 0.0, 0.0], [4.1, -3.41, 74.85, "F 2.57", 0.0, 0.15], [7.5, -2.77, 72.71, "F 1.93", 0.03, 2.23], [11.1, -2.12, 56.58, "F 1.36", 2.15, 16.25], [13.6, -1.75, 34.25, "F 1.18", 12.19, 28.65], [16.4, -1.46, 14.61, "F 1.29", 32.62, 27.8], [28.6, -0.86, 3.78, "Si 2.80", 60.9, 10.28], [42.9, -0.3, 3.61, "O 2.81", 54.14, 17.3], [57.5, 0.26, 3.56, "O 3.04", 48.68, 22.81], [72.1, 0.81, 3.56, "F 3.01", 35.82, 33.25], [102.1, 1.95, 3.59, "O 3.09", 31.47, 30.27], [117.2, 2.51, 3.35, "O 2.54", 30.07, 30.14]]}}, "the_hardest_collision": {"about": "The step with the greatest force on the projectile, before anything had left. Its potential energy counts from the slab at rest and the projectile far away, and is a single point in each method on r²SCAN's structures.", "fs": 13.6, "depth_Å": -1.75, "nearest_atom": "F", "distance_Å": 1.18, "r²SCAN_force_eV_per_Å": 72.1, "the_projectile's_kinetic_energy_eV": 34.25, "potential_energy_eV": {"r²SCAN": 28.65, "r²SCAN+rVV10": 28.54, "PBEsol": 27.57, "RPBE": 28.74}, "the_methods'_spread": "1.17 eV, which is 2% of the impact's energy"}, "starting_structure": {"about": "36 atoms at and beneath the first contact, relaxed in r²SCAN. All places are in Cartesian Å, with x and y from the aim, and z from the host's top. The line of flight crosses x = y = 0 at z = 0.78.", "cell": [[11.864, 12.041, 0.0], [-12.232, 12.041, 0.0], [0.0, 0.0, 24.7]], "r²SCAN_gap_on_these_k-points_eV": 6.52, "atoms": ["F -0.08 0.07 0.84", "F -4.27 2.82 0.21", "O -2.14 1.30 0.00", "F 4.27 -3.88 0.00", "F -3.75 -5.31 -0.19", "Si -0.67 0.77 -0.43", "F 2.87 1.71 -0.51", "Si -3.42 1.92 -0.76", "O 0.30 1.99 -0.82", "O 1.94 4.05 -1.22", "O -4.39 0.73 -1.27", "Si 1.75 2.46 -1.35", "F -4.24 -1.84 -1.39", "O -0.79 -0.31 -1.64", "O -2.85 2.79 -1.99", "Si -4.32 -0.54 -2.26", "Si 2.17 5.25 -2.29", "O 4.53 -3.62 -2.56", "O 0.73 5.80 -2.78", "Si -3.16 4.12 -2.86", "O 1.90 2.09 -2.91", "Si -1.36 -0.60 -3.13", "O -1.76 4.87 -3.13", "O -5.68 -0.65 -3.13", "O -2.97 -0.45 -3.16", "O 4.23 0.97 -3.39", "O -0.92 -2.10 -3.55", "O -0.94 -4.71 -3.79", "Si 2.80 1.38 -4.04", "O -0.70 0.45 -4.19", "Si -1.42 -3.34 -4.48", "O 1.92 0.11 -4.56", "O -3.03 -3.26 -4.59", "Si 0.48 0.37 -5.29", "O 0.60 1.74 -6.14", "O 0.17 -0.79 -6.35"]}, "notes_on_the_results": {"doubts": ["The run reached its limit of computing time at 127 fs, while an atom was still fast or loose or might rebound, so more might yet have happened.", "The projectile was then at its deepest yet, so its greatest depth, its hardest collision and the fastest recoil are only those so far."]}, "run_times": ["r²SCAN relaxation in VASP, 2 runs (190 atoms): 3,731 to 4,796 s each on 32 vCPUs (AMD EPYC, Intel Xeon).", "single points of a free atom or molecule in VASP, in several spin states (r²SCAN) (1 atoms): 32 s on 16 vCPUs (AMD EPYC).", "a leg of a r²SCAN trajectory in VASP, 15 runs (191 atoms): 7,317 to 24,731 s each on 32 vCPUs (AMD EPYC, Intel Xeon).", "single points in VASP (r²SCAN, r²SCAN+rVV10, PBEsol, RPBE), 2 runs (190 to 191 atoms): 590 to 1,447 s each on 32 vCPUs (AMD EPYC).", "single points of a free atom or molecule in VASP, in several spin states (r²SCAN, r²SCAN+rVV10, PBEsol, RPBE) (1 atoms): 54 s on 16 vCPUs (AMD EPYC).", "r²SCAN single point in VASP, with Bader's charges by critic2 (190 atoms): 680 s on 32 vCPUs (AMD EPYC)."]}